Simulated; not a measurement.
{"formula": "MoPt2Ge2Si", "space_group": "Pmc2_1", "property": "optical response and colour of a metal", "method": {"name": "r²SCAN", "program": "dft", "known_error": "In our tests on 21 metals, its reflectance near 633 nm missed the measured one by 4 percentage points in the median, but by 19 to 28 in copper, TiN and AuAl₂, and in an earlier test by 38 in VN."}, "notes": ["The spectrum is that of independent particles, without local fields or spin–orbit coupling. The free electrons' damping isn't calculated, but taken as 0.1 eV. The transitions between bands are smeared by 0.1 eV, and their lifetimes, which would smooth peaks and dips, are left out.", "A reflectance is a flat surface's at normal incidence, and the colour is that of its mirror reflection in daylight. They and ε are means over polarisations. The film is free-standing and has that mean ε, and the sunlight is AM1.5G. The sphere is far smaller than the wavelength, and a value for a range is a mean over photon energy.", "The lowest plasmon is taken as the first energy at which ε₁ rises through zero with an ε₂ under 2, or under 5 if that zero is sharp. The strongest peak of energy loss can lie far higher. Over 8 eV ε₁ often grazes zero, so the plasmon can be many eV wide, and another zero could have counted. Its energy hasn't been tested against measurement."], "values": {"unscreened_plasma_energy_of_free_electrons_eV": 3.46, "least_unscreened_plasma_energy_over_polarisations_eV": 2.37, "polarisation_of_plasmon_and_onset": "along a", "lowest_plasmon_eV": 20.29, "interband_onset_eV": null, "reflectance_percent": {"450 nm": 47, "550 nm": 47, "633 nm": 48, "650 nm": 48}, "permittivity_at_633_nm": {"ε1": 13, "ε2": 19}, "interband_ε2": {"0.5 eV": 20, "0.75 eV": 11, "1 eV": 10, "1.25 eV": 13, "1.5 eV": 19, "2 eV": 19, "3 eV": 18, "5 eV": 14}, "colour_CIELAB": {"L*": 74, "a*": 1, "b*": 0, "C*": 1}, "sunlight_absorbed_by_an_opaque_piece_percent": 52, "daylight_through_a_10_nm_film_percent": 23, "width_of_hyperbolic_range_eV": 0.0, "absorption_of_a_small_sphere_in_water_um2_per_um3": {"400 to 700 nm": 9.0, "700 to 1350 nm": 3.7}, "mean_interband_ε2_from_800_to_2500_nm": 13}, "structure": {"cell": {"a": 3.584, "b": 9.295, "c": 5.582}, "sites": [["Mo", "2a", 0, 0.1077, 0], ["Pt", "2a", 0, 0.2138, 0.4865], ["Pt", "2b", 0.5, 0.4654, 0.5002], ["Ge", "2a", 0, 0.3754, 0.8389], ["Ge", "2b", 0.5, 0.0637, 0.6745], ["Si", "2b", 0.5, 0.2785, 0.1901]], "relaxed_in": "r²SCAN", "starting_structure": "a calculated one from the Open Quantum Materials Database"}, "ground_state": {"method": "r²SCAN", "program": "dft", "energy_above_hull_meV_per_atom": 8, "magnetic_order": "none"}, "notes_on_the_results": {"notes": ["The free electrons' plasma energy is 3.46 eV (4.1 along a, 2.4 along b and 3.7 along c). The plasmon is given for light polarised along a, where the crystal conducts best. That polarisation's ε₁ first rises through zero at 0.91 eV, but with an ε₂ of 12 that is too damped to count as a plasmon. The lowest zero that is sharp, or has little loss, is the plasmon at 20.29 eV.", "Up to 8 eV, the mean ε₂ of the transitions between bands has a local peak of 20 at 1.7 eV. For light polarised along a, the ε₂ of the transitions between bands is already over 1 at 0.3 eV, the lowest energy that is looked at, so no onset is given. A clear window, in which it stays under 1 just above the plasmon, is looked for only where the plasmon lies under 5 eV.", "At 633 nm, depending on the polarisation, it reflects 47% along a, 52% along b and 43% along c, a contrast of 9 points.", "Between 0.5 and 5 eV, a small sphere of it in water absorbs with its most prominent peak at 0.84 eV, where its cross-section for each volume is 5.4 μm² per μm³ and ε is 1.4 + 9.5i for the polarisation that absorbs most. By 5 eV that cross-section has risen further, to 37. The sphere's plasmon needs ε₁ near −3.5 and a small ε₂.", "From 4.48 eV to 5.95 eV, ε₁ is negative for one polarisation and positive for another, and that is the widest of several such stretches. But to count as hyperbolic it has to be larger in size than ε₂ in both, and no such range is 0.05 eV wide. Within that stretch it comes nearest at 4.68 eV, where ε is 0.34 + 16i along a, −1.4 + 14i along b and 3.1 + 16i along c."]}, "run_times": {"this_property": ["r²SCAN single point with independent-particle optics (12 atoms, 324 k-points, 162-point k-mesh for the optics, 170 bands, k·p interpolation between the k-points): 3.1 min on 4 vCPUs (Intel Xeon)."]}}